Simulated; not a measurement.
{"material": "Y₂Au on diamond(110)", "family": "contacts to diamond", "design": {"semiconductor": "diamond", "face": "(110)", "contact": "Y2Au", "termination": null}, "name": "Y₂Au on diamond(110)", "semiconductor": "diamond", "semiconductor_face": "(110)", "contact": "Y2Au", "contact_structure": "relaxed from COD 2018284", "contact_space_group": "Pnma", "spin": "none, so any magnetic order is left out", "terminating_element": null, "segregated_element": null, "method": "Periodic cells of alternating semiconductor and contact, each with two interfaces and its own orientation of the contact, which takes the strain. The learned potential PET-MAD chose each cell's endings and arrangement. Our DFT code then relaxed all but the semiconductor's middle in r²SCAN (PAW, 480 eV). A barrier joins r²SCAN's Fermi level to the bulk's HSE06 band edges through the electrostatic potential in that middle, with spin–orbit coupling in the valence edge. It and the interface energy are means of the cell's two interfaces. The interface energy is against the bulk semiconductor and the strained contact, whose strain energy is the learned potential's, at the chemical potentials given, which are in the middle of any range that is left free, and against the pure element for any added atoms. That with no reservoir has each cell at the potentials that favour it least, of those that the two crystals allow. A relaxation has settled once its forces are under 0.12 eV/Å and the next step promises under 0.03 eV, or once they are under 0.35 eV/Å and two steps have gained under 0.03 eV.", "check_against_measurements": {"summary": "This method failed its comparison with measurements on such contacts. Against published hole barriers of 38 contacts on bare or terminated diamond, it was 0.62 eV off (root mean square), and 0.31 eV too high on average. The difference between two contacts or terminations was 0.66 eV off, which ties with the 0.67 eV of predicting none. Compounds and interface energies are unchecked. That comparison came before terminated faces were made to keep their order, and a rerun of most of those cases was no better. The calculated gap is 5.30 eV, against a measured 5.47 (as quoted by Baumann and Nemanich, Journal of Applied Physics 83, 2072, 1998). So these values are this method's, and aren't known to be a real contact's.", "properties": {}}, "notes": ["with one cell, the barrier is that of the arrangement found, and another search could give a different one", "every interface is clean and at 0 K; the search lets the outer 3 to 4 Å of each crystal mix, which for a reactive metal can take up most or all of the contact, as that may be only 11 Å thick", "the search is short and can miss the lowest arrangement, and the barriers have no image lowering or band bending", "the k-mesh is shifted to leave out the zone's centre, so states at a band's very edge aren't sampled; a negative barrier means that the Fermi level lies in the band, and its size is rough", "VASP supplied the band edges' small steps from the k-mesh to the true extrema, and the spin–orbit shift"], "electron_barrier_eV": 4.11, "hole_barrier_eV": 1.19, "hse06_band_gap_eV": 5.3, "interface_energy_J_per_m2": 3.57, "interface_energy_with_no_reservoir_J_per_m2": 3.57, "values_are": "means over the cells", "cells_without_a_result": 0, "barrier_standard_error_eV": 0.14, "barrier_standard_error_is": "from the 0.14 eV by which such a contact's cells usually scatter", "chemical_potentials_against_the_elements_eV": {"C": 0.0, "Y": -0.55, "Au": -1.1}, "cells": [{"contact_face": "(001)", "contact_strains_percent": [1.2, -0.3], "area_angstrom2": 35.9, "formula": "C103Au6Y12", "electron_barrier_eV": 4.11, "hole_barrier_eV": 1.19, "interface_energy_J_per_m2": 3.57, "rough_electron_barriers_at_the_semiconductors_upper_and_lower_faces_from_the_field_in_its_middle_eV": [4.02, 4.2], "k_mesh": [6, 4, 1], "largest_force_eV_per_angstrom": 0.275, "relaxation_settled": true, "thickest_mixed_layer_angstrom": 0.0, "contact_atoms": 18, "contact_atoms_over_3.6_angstrom_from_the_semiconductors": 10, "structure_from_the_learned_potential": {"lattice_angstrom": [[5.035, 0.0, 0.0], [0.0, 7.121, 0.0], [-0.002, -3.592, 29.275]], "species": ["Y", "Au", "Y", "Y", "Au", "Y", "C", "C", "C", "C", "C", "C", "C", "C", "C", "C", "C", "C", "C", "C", "C", "C", "C", "C", "C", "C", "C", "C", "C", "C", "C", "C", "C", "C", "C", "C", "C", "C", "C", "C", "C", "C", "C", "C", "C", "C", "C", "C", "C", "C", "C", "C", "C", "C", "C", "C", "C", "C", "C", "C", "C", "C", "C", "C", "C", "C", "C", "C", "C", "C", "C", "C", "C", "C", "C", "C", "C", "C", "C", "C", "C", "C", "C", "C", "C", "C", "C", "C", "C", "C", "C", "C", "C", "C", "C", "C", "C", "C", "C", "C", "C", "C", "C", "C", "C", "C", "C", "C", "C", "Y", "Au", "Y", "Y", "Au", "Y", "Y", "Au", "Y", "Y", "Au", "Y"], "cartesian_positions_angstrom": [[2.512, 2.656, -11.401], [2.512, 6.965, -10.928], [-0.008, 5.178, -10.068], [5.026, 1.775, -9.053], [2.503, 3.902, -8.909], [2.506, 6.913, -7.93], [5.03, 3.993, -7.792], [-0.019, 6.324, -7.07], [0.804, 5.042, -7.004], [4.21, 5.032, -7.005], [1.266, 1.839, -6.955], [3.754, 1.839, -6.955], [2.51, 2.667, -6.93], [5.028, 2.727, -6.851], [5.033, 0.015, -5.729], [2.508, 3.598, -5.707], [1.258, 0.898, -5.691], [3.764, 0.895, -5.694], [3.8, 4.431, -5.645], [1.217, 4.436, -5.649], [2.51, 0.028, -5.644], [5.027, 3.508, -5.542], [2.513, 6.25, -4.434], [5.033, 6.246, -4.434], [1.251, 5.358, -4.419], [3.776, 5.358, -4.429], [2.514, 2.677, -4.411], [1.254, 1.786, -4.398], [3.773, 1.784, -4.395], [5.03, 2.649, -4.358], [0.0, 0.0, -3.147], [3.777, 4.451, -3.147], [0.0, 3.561, -3.147], [3.777, 0.89, -3.147], [2.518, 0.0, -3.147], [1.259, 4.451, -3.147], [2.518, 3.561, -3.147], [1.259, 0.89, -3.147], [1.259, 1.78, -1.888], [0.0, 6.231, -1.888], [1.259, 5.341, -1.888], [0.0, 2.67, -1.888], [3.777, 1.78, -1.888], [2.518, 6.231, -1.888], [3.777, 5.341, -1.888], [2.518, 2.67, -1.888], [2.518, 3.561, -0.629], [1.259, 0.89, -0.629], [2.518, 0.0, -0.629], [1.259, 4.451, -0.629], [0.0, 3.561, -0.629], [3.777, 0.89, -0.629], [0.0, 0.0, -0.629], [3.777, 4.451, -0.629], [3.777, 5.341, 0.629], [2.518, 2.67, 0.629], [3.777, 1.78, 0.629], [2.518, 6.231, 0.629], [1.259, 5.341, 0.629], [0.0, 2.67, 0.629], [1.259, 1.78, 0.629], [0.0, 6.231, 0.629], [0.0, 0.0, 1.888], [3.777, 4.451, 1.888], [0.0, 3.561, 1.888], [3.777, 0.89, 1.888], [2.518, 0.0, 1.888], [1.259, 4.451, 1.888], [2.518, 3.561, 1.888], [1.259, 0.89, 1.888], [1.259, 1.78, 3.147], [0.0, 6.231, 3.147], [1.259, 5.341, 3.147], [0.0, 2.67, 3.147], [3.777, 1.78, 3.147], [2.518, 6.231, 3.147], [3.777, 5.341, 3.147], [2.518, 2.67, 3.147], [2.515, 7.106, 4.4], [5.038, 3.564, 4.396], [1.266, 0.889, 4.401], [3.77, 0.883, 4.402], [0.003, 0.0, 4.416], [2.518, 3.571, 4.415], [3.78, 4.452, 4.421], [1.256, 4.454, 4.417], [0.002, 2.657, 5.63], [3.776, 1.789, 5.648], [1.261, 1.789, 5.647], [2.518, 6.207, 5.682], [2.517, 2.687, 5.67], [-0.001, 6.227, 5.688], [3.788, 5.339, 5.699], [1.248, 5.34, 5.696], [2.521, 0.013, 6.837], [3.76, 0.862, 6.883], [1.28, 0.862, 6.881], [0.002, 3.497, 6.893], [0.003, 0.031, 6.928], [3.824, 4.437, 6.979], [1.215, 4.439, 6.978], [2.519, 3.607, 6.996], [0.01, 2.546, 8.07], [2.521, 2.591, 8.131], [3.77, 1.77, 8.152], [1.278, 1.762, 8.153], [0.002, 6.401, 8.25], [4.259, 5.135, 8.318], [0.784, 5.133, 8.321], [2.521, 6.84, 9.102], [2.521, 3.938, 9.924], [0.003, 1.69, 10.191], [0.006, 5.168, 10.834], [2.516, 6.997, 12.052], [2.518, 2.696, 12.412], [-0.001, 0.494, 13.7], [-0.0, 3.468, 13.736], [2.516, 5.294, 14.432], [2.513, 1.738, 15.869], [-0.008, 7.034, 16.577], [-0.004, 4.068, 16.597]]}, "structure_relaxed_in_r2scan": {"lattice_angstrom": [[5.035, 0.0, 0.0], [0.0, 7.121, 0.0], [-0.008, -3.609, 29.153]], "species": ["Y", "Au", "Y", "Y", "Au", "Y", "C", "C", "C", "C", "C", "C", "C", "C", "C", "C", "C", "C", "C", "C", "C", "C", "C", "C", "C", "C", "C", "C", "C", "C", "C", "C", "C", "C", "C", "C", "C", "C", "C", "C", "C", "C", "C", "C", "C", "C", "C", "C", "C", "C", "C", "C", "C", "C", "C", "C", "C", "C", "C", "C", "C", "C", "C", "C", "C", "C", "C", "C", "C", "C", "C", "C", "C", "C", "C", "C", "C", "C", "C", "C", "C", "C", "C", "C", "C", "C", "C", "C", "C", "C", "C", "C", "C", "C", "C", "C", "C", "C", "C", "C", "C", "C", "C", "C", "C", "C", "C", "C", "C", "Y", "Au", "Y", "Y", "Au", "Y", "Y", "Au", "Y", "Y", "Au", "Y"], "cartesian_positions_angstrom": [[2.519, 2.582, -11.35], [2.52, 6.92, -10.885], [0.001, 5.117, -10.07], [5.038, 1.694, -9.034], [2.52, 3.904, -8.874], [2.519, 6.889, -7.92], [5.04, 4.014, -7.8], [0.006, 6.33, -7.064], [0.826, 5.045, -6.974], [4.222, 5.046, -6.972], [1.273, 1.828, -6.945], [3.771, 1.826, -6.944], [2.523, 2.643, -6.927], [5.039, 2.725, -6.852], [5.038, 0.017, -5.719], [2.52, 3.595, -5.716], [1.269, 0.897, -5.68], [3.774, 0.898, -5.678], [3.817, 4.427, -5.636], [1.225, 4.429, -5.636], [2.522, 0.027, -5.634], [5.04, 3.495, -5.545], [2.52, 6.24, -4.427], [5.036, 6.244, -4.431], [1.255, 5.358, -4.419], [3.784, 5.355, -4.417], [2.522, 2.67, -4.417], [1.264, 1.778, -4.396], [3.78, 1.779, -4.396], [5.04, 2.638, -4.356], [0.0, 0.0, -3.147], [3.777, 4.451, -3.147], [0.0, 3.561, -3.147], [3.777, 0.89, -3.147], [2.518, 0.0, -3.147], [1.259, 4.451, -3.147], [2.518, 3.561, -3.147], [1.259, 0.89, -3.147], [1.259, 1.78, -1.888], [0.0, 6.231, -1.888], [1.259, 5.341, -1.888], [0.0, 2.67, -1.888], [3.777, 1.78, -1.888], [2.518, 6.231, -1.888], [3.777, 5.341, -1.888], [2.518, 2.67, -1.888], [2.518, 3.561, -0.629], [1.259, 0.89, -0.629], [2.518, 0.0, -0.629], [1.259, 4.451, -0.629], [0.0, 3.561, -0.629], [3.777, 0.89, -0.629], [0.0, 0.0, -0.629], [3.777, 4.451, -0.629], [3.777, 5.341, 0.629], [2.518, 2.67, 0.629], [3.777, 1.78, 0.629], [2.518, 6.231, 0.629], [1.259, 5.341, 0.629], [0.0, 2.67, 0.629], [1.259, 1.78, 0.629], [0.0, 6.231, 0.629], [0.0, 0.0, 1.888], [3.777, 4.451, 1.888], [0.0, 3.561, 1.888], [3.777, 0.89, 1.888], [2.518, 0.0, 1.888], [1.259, 4.451, 1.888], [2.518, 3.561, 1.888], [1.259, 0.89, 1.888], [1.259, 1.78, 3.147], [0.0, 6.231, 3.147], [1.259, 5.341, 3.147], [0.0, 2.67, 3.147], [3.777, 1.78, 3.147], [2.518, 6.231, 3.147], [3.777, 5.341, 3.147], [2.518, 2.67, 3.147], [2.516, 7.116, 4.386], [5.032, 3.562, 4.4], [1.261, 0.887, 4.402], [3.773, 0.884, 4.4], [-0.0, -0.002, 4.411], [2.517, 3.568, 4.415], [3.776, 4.452, 4.421], [1.256, 4.449, 4.42], [-0.004, 2.656, 5.643], [3.768, 1.796, 5.639], [1.263, 1.8, 5.641], [2.516, 6.208, 5.661], [2.517, 2.691, 5.681], [-0.003, 6.227, 5.681], [3.784, 5.336, 5.699], [1.247, 5.339, 5.696], [2.512, 0.03, 6.784], [3.754, 0.868, 6.89], [1.272, 0.871, 6.891], [-0.001, 3.508, 6.897], [-0.004, 0.029, 6.919], [3.824, 4.442, 6.982], [1.207, 4.446, 6.979], [2.514, 3.621, 7.0], [-0.005, 2.564, 8.091], [2.512, 2.597, 8.13], [3.758, 1.785, 8.121], [1.267, 1.785, 8.122], [-0.005, 6.43, 8.257], [4.253, 5.151, 8.312], [0.773, 5.151, 8.312], [2.513, 6.874, 9.055], [2.513, 3.96, 9.871], [-0.005, 1.6, 10.193], [-0.005, 5.05, 10.757], [2.513, 6.864, 11.983], [2.513, 2.569, 12.333], [-0.005, 0.385, 13.628], [-0.004, 3.353, 13.635], [2.513, 5.174, 14.34], [2.512, 1.624, 15.828], [-0.006, 6.944, 16.524], [-0.006, 3.972, 16.538]]}}], "run_times": ["structure search with the learned potential PET-MAD (121 atoms): 1,007 s on 16 vCPUs (AMD EPYC).", "r²SCAN relaxation in our DFT code (121 atoms): 132 s on 16 vCPUs (Intel Xeon).", "r²SCAN single point in our DFT code (121 atoms): 172 s on 16 vCPUs (Intel Xeon)."]}